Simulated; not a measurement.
{"formula": "EuInGe2O7", "space_group": "C2", "property": "Bader charges", "method": {"name": "r²SCAN, with Bader's analysis of the density", "program": "our DFT code", "known_error": "In our tests on over 100 crystals, our DFT code's and VASP's mean charges of an element differed by 0.01 e in the median, and by about 0.3 e at most, in perchlorates, where our DFT code's match a calculation with all the electrons."}, "notes": ["A Bader charge is not an oxidation state: in a salt it's usually smaller, and in an alloy it also counts how the atoms share the space.", "Our own script averages the atoms' charges, and gives any maximum of the density on a bond between two like atoms of a non-metal or metalloid to those atoms.", "The remaining notes are on the crystal's structure and ground state.", "r²SCAN puts Eu's filled 4f levels too high, which narrows the gap of a compound of divalent Eu or closes it, and its volume can be 5% too small. It also binds trivalent Eu too weakly, by about 0.6 eV for each Eu atom beyond its usual error, in our test against measurement.", "Beside the open 4f shell of trivalent Ce, Eu or Yb, the gap in r²SCAN usually opens at the 4f levels, and was 4 to 8 times too narrow in our tests on five oxides.", "r²SCAN can choose the wrong magnetic order, or give one to a crystal that really has none."], "caution": "The crystal's structure or ground state is in some doubt; see the notes after the results.", "values": {"mean_charges_e": {"Eu": 2.18, "In": 2.05, "Ge": 2.49, "O": -1.32}, "mean_basin_volumes_Å3": {"Eu": 15.7, "In": 12.2, "Ge": 7.8, "O": 15.3}}, "structure": {"cell": {"a": 6.975, "b": 9.017, "c": 4.871, "beta": 101.04}, "sites": [["Eu", "2a", 0, 0, 0], ["In", "2a", 0, 0.6079, 0], ["Ge", "4c", 0.2241, 0.2913, 0.4143], ["O", "2b", 0, 0.2329, 0.5], ["O", "4c", 0.1083, 0.7996, 0.2713], ["O", "4c", 0.2149, 0.4552, 0.2208], ["O", "4c", 0.2385, 0.6375, 0.7894]], "relaxed_in": "r²SCAN", "starting_structure": "a calculated one from the Alexandria database"}, "ground_state": {"method": "r²SCAN", "program": "our DFT code", "energy_above_hull_meV_per_atom": 19, "magnetic_order": "ferromagnetic", "kind_of_order_is_decided_in_this_method": false}, "notes_on_the_results": {"notes": ["The remaining notes are on the crystal's structure and ground state.", "Its Eu has a moment of about 6 μB, which marks it as trivalent, or nearly so. The real trivalent ion has no moment in its ground state, since its orbital moment, which is left out here, cancels its spin. r²SCAN also puts its one empty majority-spin 4f level at or just above the Fermi level, which closes any real gap or makes it far too narrow.", "The magnetic order is undecided, since the lowest states are too close to rank with confidence.", "The gap depends on the order: in r²SCAN and on the same k-points, another state, with opposed spins and no net moment, has a gap that is 0.10 eV wider."]}, "run_times": {"this_property": ["Our DFT code, r²SCAN single point with Bader charges (11 atoms, 288 k-points, spin-polarised): 1.7 min on 16 vCPUs (Intel Xeon)."]}}